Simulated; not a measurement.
{"formula": "V6Ga2P", "space_group": "P-62m", "property": "magnetic moments under pressure", "method": {"name": "r²SCAN, from cells of slightly less and more volume with the shape and atoms relaxed, at 0 K", "program": "dft", "known_error": "In our tests of r²SCAN on three strongly magnetic metals, the net moment's fall with pressure was within 12% of the measured one in two of them, but three times too small in YFe₂, and in 29 crystals whose d ln m/d ln V was 1 or more, another meta-GGA found no magnetic order in half, and typically differed by a factor of two in the rest."}, "notes": ["r²SCAN can give V, Cr or Mn moments that are too large, or that the real metal lacks, and may then make it far too soft. In one test, on ten metals in which a third or more of the atoms were of those elements and had at least 1 μB, three bulk moduli were 24 to 43% below the measured ones, and the rest within 18%.", "The remaining notes are on the crystal's structure and ground state.", "r²SCAN can give a metal moments that are too large, or that the real one lacks, and can choose the wrong order."], "caution": "The crystal's structure or ground state is in some doubt; see the notes after the results.", "structure": {"cell": {"a": 6.772, "c": 3.128}, "sites": [["V", "3f", 0.2543, 0, 0], ["V", "3g", 0.6324, 0, 0.5], ["Ga", "2c", "1/3", "2/3", 0], ["P", "1b", 0, 0, 0.5]], "relaxed_in": "r²SCAN", "starting_structure": "a guess, made by putting other elements into another crystal's structure, and relaxing or resizing it with learned potentials"}, "values": {"log_moment_slope_with_log_volume": 8.2, "hydrostatic_bulk_modulus_GPa": 109}, "ground_state": {"method": "r²SCAN", "program": "dft", "energy_above_hull_meV_per_atom": 15, "magnetic_order": "antiferromagnetic"}, "notes_on_the_results": {"notes": ["With 2% less and more volume (steps of 0.02 in ln V), and the shape and atoms relaxed, in the same magnetic order, the pressure changes by +2.19 and −2.16 GPa, which is a bulk modulus of 109 GPa. Each 1% of volume changes a by 0.26% and c by 0.49%.", "The integral of the spin density's size, which is 0.82 μB per atom, changes by −18.46% when squeezed and by +14.35% when stretched, so d ln m/d ln V is 8.20.", "The remaining notes are on the crystal's structure and ground state.", "In its magnetic order, a distortion strains the crystal by up to 0.3% and shifts atoms by up to 0.02 Å, which is averaged out in the structure that is given."]}, "run_times": {"this_property": ["r²SCAN relaxation in a fixed cell, 6 runs (18 atoms, 330 k-points, spin-polarised): from 53 s (3 steps) to 1.9 min (6 steps) on 16 vCPUs (AMD EPYC), summing to 8.1 min."]}}